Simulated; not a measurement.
{"film": "amorphous InGaZnO₄ of low density (5.53 g/cm³)", "defect": "one H in an oxygen vacancy", "series": "Single H atoms in oxygen vacancies in amorphous InGaZnO₄ of low density (5.53 g/cm³), from site to site", "method": "Plane-wave PAW DFT in our DFT code, at the one k-point (¼, ¼, ¼) and at the film's own fixed lattice. r²SCAN found the structures, with the middle of a smooth cutoff at 330 eV in the searches and then at 540 eV. HSE06, DD-PBE0 and HISS are single points at those structures, at 510 eV. DD-PBE0 has 1/ε∞ = 0.292 of exact exchange, by the film's calculated ε∞, and HISS is a double range-separated hybrid. An even number of electrons was relaxed without spin, and then tested for a lower magnetic state in r²SCAN, but in the hybrids only at saddles with a narrow gap. \"HSE06, relaxed\" is no single point, but has each structure converged again in HSE06. At each charge DFT relaxed starting structures about the site, and for a full shell that stayed there a learned potential proposed more. The lowest form at the site was taken, which needn't be the lowest in the cell. Where hops were searched, it then settled, step by step, into any lower minimum that it reaches with its electrons kept, either over less than 0.2 eV or, if that minimum is no hop away, by a way no higher than its lowest hop. Values are for the settled form unless they say otherwise. Only forms with the H on metal were searched, and a hydroxyl beside trapped electrons may lie lower. Further electrons count as the defect's if a metal within 4.2 Å of the H has a good share of them, so their trap may be a new bond beside it. Some starts at −1 moved metals or an O by 1 to 3 Å to make room for one, and how fast such a form arises is unknown. The learned potential followed up only the first round of those starts, and only where that gave a new or lower form. A formation energy has the Fermi level at the conduction edge, counts O from ½O₂ and H from ½H₂ at rest, and has Kumagai and Oba's correction for a charge's images. A level (q/q′) is the Fermi level at which those charges tie. Levels are counted from the same method's conduction edge in the perfect cell, with its atoms at rest, so a negative one is in the gap and a positive one in the band. That edge is at Γ, from a 2×2×2 mesh. Electrons that spread over more than a quarter of the atoms are the band's, and give no value. Atoms' shares and charges, lengths and harmonic wavenumbers are r²SCAN's. A free energy adds the ideal gas and three modes for each atom that comes or goes, and no other change in the film's vibrations or edges. To see whether the glass itself had relaxed, each full shell's form was undone, with any missing O put back in the best of up to 25 holes. A form one hop away wasn't, and may include such a gain. It's the end of one of the lowest few hops, and others may end lower. In, Ga and Zn count as bonded to O within 2.65, 2.35 and 2.5 Å, and to H within 2.45, 2.2 and 2.25. A bond to O is broken or made if it passes that by 0.15 Å on both sides. Coordinates are in Å from the O, the vacant site, the H or the middle of two H.", "film's_making": "The film is modelled by 8 cubic, periodic and stoichiometric cells of 168 atoms, with no surface and no hydrogen of their own. A learned potential cooled each from a melt, at 10 K/ps from 1,900 to 700 K, in a swollen box that it then released, which left it less dense, with wider voids. r²SCAN relaxed the cells to zero pressure, though a cube keeps a shear stress of about 1 GPa, and aged them: it put a vacancy (neutral, and +2) or a proton at each O, or a hydride beside each metal atom, relaxed, undid that and relaxed again, and kept any form that was over 0.04 eV lower with no O–O or metal–metal bond. A wider search can still find lower ones. A sputtered or ALD film isn't made so, and its structure may differ.", "known_errors": "At 34 sites r²SCAN's search was repeated with twice the effort and another seed. Of their 60 forms, 49 kept their energy within 0.05 eV. Seven came out lower, by up to 0.4 eV (about 30% of r²SCAN's gap), and four higher, by up to 0.75. Forms in five compositions were relaxed again in cells eight times as large, in r²SCAN at the lower cutoff and with no new search. Some bare vacancies then gave their electrons to the band, and fell by 0.4 to 1.5 eV (30% of r²SCAN's gap or more), so the small cell can hold forms that a film wouldn't. They were all three neutral ones whose filled level lay within 0.3 eV of the conduction edge, three of 13 from there to 0.7, and seven of nine at +1 within 0.6, but none of 13 deeper forms. With electrons kept at the defect, 39 levels moved by 0.05 eV (root mean square; 4% of that gap), and 81 formation energies by 0.06, but 20 others, in which more than five atoms move over 0.5 Å, by 0.18 (15%). At the same structures, 16 r²SCAN levels differed in VASP by 0.04 eV, and 40 formation energies by 0.07 (root mean squares; 3 and 5% of the gap). From each method's conduction edge, 29 levels lay on average 0.57 eV higher in r²SCAN than in the RPA with G₀W₀'s edge, and 0.40 higher in HSE06 (19 and 14% of G₀W₀'s gap). DD-PBE0's and HISS's differed from the RPA's by 2 and 5% of it (root mean squares), though their gaps are 17% wider. Those tests were made before starts that rearrange the film were added at −1. With about twice the starts, that form's energy then stayed within 0.05 eV at 11 of 16 sites, fell at two, by up to 0.7 eV (about half of r²SCAN's gap), and rose at three, by up to 0.5. In cells eight times as large, 20 forms with two electrons trapped beside one H were relaxed again too. Five of the nine whose filled level lay over r²SCAN's conduction edge or within 0.3 eV of it gave them to the band, but none of 11 deeper ones. With their electrons kept, their levels moved by 0.05 eV (root mean square; 3% of r²SCAN's gap). ", "lab_check": "We found no measured thermodynamic level or formation energy of this defect in an amorphous film, so those and their trends with composition are unchecked. In crystalline ZnO, r²SCAN makes H on an O site a shallow donor, as is observed. Five of hydrogen's harmonic wavenumbers in crystalline ZnO and In₂O₃ were 5.3% from measured ones in r²SCAN (root mean square, with the stretches' anharmonicity taken out), which just misses our bar of 5%. This defect's two were 8% low and 5% high. HSE06's gap of amorphous InGaZnO₄ is 21% under measured ones, and DD-PBE0's and HISS's are 8 to 9% over.", "cell": {"atoms": "In24 Ga24 Zn24 O96", "side_Å": 13.16, "film's_density_g/cm³": 5.53}, "site": "cell 4, site 130 (In2GaZn), an O that was chosen at random, apart from its cell's others", "that_O_in_the_perfect_film": {"its_metals_(and_how_many_O_each_has)": "Ga at 1.86 Å (4 O), Zn at 1.94 Å (4 O), In at 2.32 Å (6 O), In at 2.40 Å (6 O)", "Bader_charge_e": -1.31, "electron's_potential_energy_over_the_mean_at_O_eV": -0.0, "atoms_within_3.5_Å_xyz": "O 0.00 0.00 0.00; Ga -0.78 1.58 -0.61; Zn 0.46 -1.54 -1.08; In 2.05 1.04 -0.27; In -1.48 0.06 1.88; O -1.20 2.13 1.09; O 2.22 -0.67 -1.58; O 0.74 2.41 -1.27; O -0.47 -1.79 2.23; O -1.96 1.23 -1.97; O 1.86 1.63 1.79; O 1.49 -2.80 0.17; O -3.21 0.12 0.58; Ga 1.22 -2.29 2.00; O -0.50 -2.48 -2.41"}, "cell's_gap_eV": {"r²SCAN": 1.46, "HSE06": 2.6, "DD-PBE0": 3.71, "HISS": 3.5, "HSE06, relaxed": 2.68}, "calculated_static_permittivity_in_the_correction": 11.0, "charges": [{"charge": "+1", "starting_structures": "24", "hydrogen_is": "H on metal", "hydrogen": [{"nearest_O_Å": 2.666, "its_metals": "Ga at 1.67 Å (3 O), Zn at 1.77 Å (3 O)", "Bader_charge_e": -0.47}], "from_the_chosen_site_Å": 0.42, "film's_change": {"furthest_move": "In by 0.53 Å", "move_over_0.5_Å": "1 In", "bonds_made": "2 In–O"}, "atoms_within_3.5_Å_xyz": "H 0.00 0.00 0.00; Ga -0.61 1.53 -0.28; Zn 0.65 -1.44 -0.80; O 2.35 -0.49 -1.16; In 2.39 1.29 0.02; O -1.01 2.11 1.41; O 0.89 2.46 -0.87; O -1.84 1.28 -1.61; O -0.45 -1.44 2.50; O 1.58 -2.59 0.55; In -1.73 0.40 2.58; O -0.41 -2.33 -2.06; O 1.94 1.64 2.05; O -3.14 0.23 0.95; Ga 1.22 -2.07 2.38", "H's_wavenumbers_cm⁻¹": [1657, 831, 651], "formation_energy_eV": {"r²SCAN": 3.2, "HSE06": 3.32, "DD-PBE0": 3.84, "HISS": 3.96, "HSE06, relaxed": 3.35}, "of_which_the_images'_correction_in_r²SCAN_eV": 0.1, "to_add_for_a_free_energy_eV": {"for its O, against 0.2 bar of O₂": {"100 °C": -0.39}, "for its H, against 0.05 bar of H₂": {"100 °C": 0.31, "250 °C": 0.43}, "note": "Those two gases can't be in equilibrium together. In H₂, water sets a far lower potential for O, which wasn't calculated."}}, {"charge": "0", "starting_structures": "11, of which 10 gave electrons to the conduction band", "hydrogen_is": "H on metal", "hydrogen": [{"nearest_O_Å": 2.539, "its_metals": "Ga at 1.66 Å (3 O), In at 2.17 Å (3 O), In at 2.34 Å (5 O)", "Bader_charge_e": -0.49}], "trapped_electrons": {"of_the_highest_filled_level": "In with 3 O has 25% (and gains 0.53 e), Zn with 3 O has 14% (and gains 0.21 e)", "closest_of_those_metals": "In–Zn at 2.68 Å, against 5.01 in the perfect film"}, "from_the_chosen_site_Å": 0.26, "film's_change": {"furthest_move": "In by 2.94 Å", "move_over_0.5_Å": "6 In, 6 O, 3 Zn and 1 Ga", "bonds_broken": "9 In–O and 2 Zn–O", "bonds_made": "7 In–O and 1 Zn–O"}, "trapped_electrons'_Kohn–Sham_level_eV": {"r²SCAN": -0.58, "HSE06": -1.25, "DD-PBE0": -2.26, "HISS": -1.9, "HSE06, relaxed": -1.13}, "formation_energy_eV": {"r²SCAN": 5.21, "HSE06": 5.05, "DD-PBE0": 5.11, "HISS": 5.35, "HSE06, relaxed": 5.04}}, {"charge": "−1", "starting_structures": "76, of which 38 gave electrons to the conduction band, 5 trapped their charge elsewhere in the film and 3 went to another place or bonding", "hydrogen_is": "H on metal", "hydrogen": [{"nearest_O_Å": 2.723, "its_metals": "Ga at 1.72 Å (3 O), Zn at 1.79 Å (3 O)", "Bader_charge_e": -0.49}], "trapped_electrons": {"of_the_highest_filled_level": "In with 3 O has 30% (and gains 0.89 e), Ga with 4 O has 10% (and gains 0.26 e)", "closest_of_those_metals": "In–Ga at 2.68 Å, against 3.36 in the perfect film"}, "from_the_chosen_site_Å": 0.69, "film's_change": {"furthest_move": "In by 1.16 Å", "move_over_0.5_Å": "1 In, 2 Zn and 1 O", "bonds_broken": "2 In–O and 2 Zn–O", "bonds_made": "1 In–O, 1 Ga–O and 2 Zn–O"}, "atoms_within_3.5_Å_xyz": "H 0.00 0.00 0.00; Ga -0.45 1.65 -0.09; Zn 0.82 -1.48 -0.56; O 1.21 2.37 -0.56; O -0.76 2.02 1.68; O 2.57 -0.61 -0.85; In 2.63 1.17 0.36; O -1.50 2.10 -1.48; O -2.88 -0.01 1.01; In -1.47 0.23 2.68; O -0.16 -1.63 2.66; O -0.07 -2.54 -1.83; O 0.09 -0.23 -3.32; O 1.80 -2.75 0.73; In -3.14 -0.19 -1.25; Ga -1.39 0.86 -2.99", "H's_wavenumbers_cm⁻¹": [1488, 794, 640], "trapped_electrons'_Kohn–Sham_level_eV": {"r²SCAN": -0.39, "HSE06": -0.98, "DD-PBE0": -1.93, "HISS": -1.46, "HSE06, relaxed": -1.02}, "formation_energy_eV": {"r²SCAN": 4.71, "HSE06": 4.49, "DD-PBE0": 4.19, "HISS": 4.91, "HSE06, relaxed": 4.44}, "of_which_the_images'_correction_in_r²SCAN_eV": 0.09, "to_add_for_a_free_energy_eV": {"for its O, against 0.2 bar of O₂": {"100 °C": -0.39}, "for its H, against 0.05 bar of H₂": {"100 °C": 0.3}, "note": "Those two gases can't be in equilibrium together. In H₂, water sets a far lower potential for O, which wasn't calculated."}}], "level_(+1/−1)_from_the_conduction_edge_eV": {"r²SCAN": 0.75, "HSE06": 0.58, "DD-PBE0": 0.18, "HISS": 0.48, "HSE06, relaxed": 0.54}, "stable_charge_at_the_conduction_edge,_before_any_hop": {"r²SCAN": "+1", "HSE06": "+1", "DD-PBE0": "+1", "HISS": "+1", "HSE06, relaxed": "+1"}, "those_methods_agree_on_it": true, "formation_energy_of_this_site's_vacancy_with_no_H,_before_any_settling_elsewhere,_by_charge_eV": {"+2": {"r²SCAN": 3.42, "HSE06": 3.75, "DD-PBE0": 4.74, "HISS": 4.72, "HSE06, relaxed": 3.84}, "0": {"r²SCAN": 3.74, "HSE06": 3.58, "DD-PBE0": 3.68, "HISS": 4.05, "HSE06, relaxed": 3.57}}, "energy_of_filling_it_from_H₂,_for_each_H,_with_electrons_at_the_conduction_edge_eV": {"from charge 0 to +1": {"r²SCAN": -0.53, "HSE06": -0.26, "DD-PBE0": 0.15, "HISS": -0.09, "HSE06, relaxed": -0.22}, "from charge +2 to +1": {"r²SCAN": -0.22, "HSE06": -0.43, "DD-PBE0": -0.9, "HISS": -0.76, "HSE06, relaxed": -0.49}}, "notes": ["At charge 0, in r²SCAN, the highest filled level lies over the conduction edge or within 0.6 eV of it, so in a larger cell the band may take its electrons."], "note_on_the_runs": "A run of rough relaxations has up to four, with the time of all and the steps of the longest.", "run_times": ["rough r²SCAN relaxations of a search, in our DFT code, 14 runs (168 atoms): 62 to 368 s each on 8 vCPUs (AMD EPYC, Intel Xeon).", "relaxations with a learned potential, and not DFT, 2 runs (168 atoms): 7 s each on one shared H100.", "rough r²SCAN relaxations of a search, in our DFT code, 34 runs (168 atoms): 176 to 2,956 s each on 4 vCPUs (AMD EPYC, Intel Xeon).", "r²SCAN relaxation and single point, in our DFT code, 4 runs (168 atoms): 179 to 656 s each on 8 vCPUs (AMD EPYC).", "single points in HSE06, DD-PBE0, HISS, with the search for lower states, in our DFT code, 2 runs (168 atoms): 48 to 50 s each on one H200.", "HSE06 relaxation and single point, in our DFT code, 2 runs (168 atoms): 23 to 26 s each on one H200.", "r²SCAN force constants by finite differences, in our DFT code, 3 runs (168 atoms): 180 to 325 s each on 8 vCPUs (AMD EPYC).", "single points in HSE06, DD-PBE0, HISS, with the search for lower states, in our DFT code, 2 runs (168 atoms): 45 to 145 s each on one H100.", "HSE06 relaxation and single point, in our DFT code, 2 runs (168 atoms): 27 to 62 s each on one H100.", "the molecule O₂ in each method, in our DFT code (2 atoms): 229 s on 8 vCPUs (AMD EPYC).", "the molecule H₂ in each method, in our DFT code (2 atoms): 53 s on one H200.", "single points in r²SCAN, HSE06, DD-PBE0, HISS, with the search for lower states, in our DFT code (168 atoms): 142 s on one H200.", "single points in HSE06, with the search for lower states, in our DFT code (168 atoms): 42 s on one H200."]}